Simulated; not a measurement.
{"formula": "Tl2Zr(AsO4)2", "space_group": "P-3", "property": "effective masses", "method": {"name": "r²SCAN without spin–orbit coupling or phonons, as the bare bands' conductivity masses, averaged over each edge's carriers at 300 K", "program": "The DFT code and BoltzTraP2 26.3.1"}, "notes": ["A carrier's mass is the harmonic mean over directions.", "The distance to the next band is the least at one k-point, among the states within 0.1 eV of the edge.", "Spin–orbit coupling on its heavy atoms can change the masses markedly.", "Coordinates of k are in the reciprocal axes of the conventional cell.", "The remaining notes are on the crystal's structure and ground state.", "The gap in r²SCAN is typically 20 to 30% too narrow, by our tests.", "With spin–orbit coupling a gap in r²SCAN is usually too narrow, so it needn't be nearer the real one than the gap without."], "caution": "Some of these results are doubtful; see the notes after them.", "structure": {"cell": {"a": 5.315, "c": 9.58}, "sites": [["Tl", "2d", "1/3", "2/3", 0.3582], ["Zr", "1a", 0, 0, 0], ["As", "2d", "1/3", "2/3", 0.8143], ["O", "2d", "1/3", "2/3", 0.64], ["O", "6g", 0.0604, 0.3449, 0.8728]], "relaxed_in": "r²SCAN", "starting_structure": "a calculated one, made by putting other elements into a structure from the Materials Project or the Crystallography Open Database and relaxing it with the learned potential PET-OMat"}, "values": {"electron_mass_mₑ": 0.75, "electron_masses_by_direction_mₑ": {"in the ab plane": 0.67, "along c": 0.98}, "electron_density_of_states_mass_mₑ": 1.6, "effective_density_of_conduction_states_at_300_K_per_cm3": 4.9e+19, "conduction_bottom_at": "M", "distance_to_the_next_conduction_band_eV": 0.44, "hole_mass_mₑ": 3.3, "hole_masses_by_direction_mₑ": {"in the ab plane": 2.9, "along c": 4.6}, "hole_density_of_states_mass_mₑ": 8.0, "effective_density_of_valence_states_at_300_K_per_cm3": 5.7e+20, "valence_top_at": "near k = (0.33, 0.31, 0.22)", "distance_to_the_next_valence_band_eV": 0.0}, "ground_state": {"method": "r²SCAN", "program": "dft", "energy_above_hull_meV_per_atom": 18, "magnetic_order": "none"}, "notes_on_the_results": {"on_the_method": {"known_error": "We have no test on bands as narrow as its holes', whose masses depend strongly on the functional, and whose real carriers often hop as small polarons."}}, "run_times": {"this_property": ["r²SCAN single point with band energies, 2 runs (13 atoms, 48 k-points): 6 s (bands at 1 k-point) and 7 s (bands at 52 k-points) on 4 vCPUs (AMD EPYC).", "r²SCAN single point with band energies, 4 runs (13 atoms, 48 k-points): from 12 s (bands at 265 k-points) to 20 s (bands at 320 k-points) on 16 vCPUs (AMD EPYC), summing to 63 s.", "BoltzTraP2, band interpolation and Boltzmann transport (13 atoms, 5 bands, 562 irreducible k-points): 5 s on 4 vCPUs (AMD EPYC).", "Together these used 18 vCPU-minutes."]}}